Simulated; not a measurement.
{"formula": "PSI", "space_group": "P2_12_12_1", "property": "band gap", "method": {"name": "HSE06, without phonons or spin–orbit coupling, but for the values that name the coupling", "program": "dft", "known_error": "In our tests on 150 semiconductors to which it gave 1 to 4 eV, HSE06 missed the measured gap by 0.3 eV on average, and was up to about 1 eV too narrow in ionic ones."}, "notes": ["HSE06's band edges were sought on its k-mesh, at points where the ground state's bands lie at or near their edges, and where its own levels pointed to a narrower gap. So a place that symmetry doesn't fix is usually taken from those bands, and is only rough.", "The change that spin–orbit coupling makes to the gap is from HSE06 made self-consistent with it.", "In our tests on 16 gaps under 4 eV, HSE06 with the coupling was 0.2 eV narrower than measured on average, and it can be 1 eV narrower in an ionic crystal.", "Coordinates of k are in the reciprocal axes of the conventional cell."], "values": {"band_gap_eV": 2.92, "gap_type": "indirect, but nearly direct", "valence_top_at": "zone-boundary point k = (0, 0, 0.5)", "conduction_bottom_at": "near k = (0, 0.25, 0.42)", "least_direct_gap_eV": 2.93, "least_direct_gap_at": "zone-boundary point k = (0, 0, 0.5)", "band_gap_with_spin_orbit_eV": 2.76, "least_direct_gap_with_spin_orbit_eV": 2.77}, "structure": {"cell": {"a": 4.501, "b": 9.148, "c": 8.469}, "sites": [["P", "4a", 0.0645, 0.1466, 0.0983], ["S", "4a", 0.2268, 0.1946, 0.8664], ["I", "4a", 0.2017, 0.4179, 0.4839]], "relaxed_in": "r²SCAN+rVV10", "starting_structure": "a calculated one from the Alexandria database"}, "ground_state": {"method": "r²SCAN+rVV10", "program": "dft", "energy_above_hull_meV_per_atom": 6, "band_gap_eV": 2.27, "band_gap_with_spin_orbit_eV": 2.13, "magnetic_order": "none"}, "notes_on_the_results": {"notes": ["At their nearest, the two edges' k-points lie 0.18 Å⁻¹ apart."]}, "run_times": {"this_property": ["HSE06 single point with band energies, 2 runs (12 atoms): 15 s (12 k-points, bands at 2 k-points) and 27 s (45 k-points, bands at 9 k-points) on 16 vCPUs (Intel Xeon).", "HSE06+SOC single point with band energies (12 atoms, 12 k-points, bands at 2 k-points): 2.8 min on 16 vCPUs (Intel Xeon).", "Together these used 56 vCPU-minutes."]}}